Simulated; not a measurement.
{"formula": "K4MnAs2S8", "space_group": "P2/c", "property": "magnetic ordering temperature, exchange couplings and magnons", "method": {"name": "r²SCAN+rVV10 fit to collinear orders' energies, with a classical Monte Carlo", "program": "The DFT code and UppASD 6.0.2", "known_error": "On insulators in our tests, it came within a quarter of the measured ordering temperature for 8 of 17, and was mostly too high."}, "notes": ["The couplings are from the energies of collinear orders, with the relaxed crystal held. 11 runs were made, in cells of up to 120 atoms. The k-meshes have 4 to 9 points.", "The Curie–Weiss temperature is much rougher than an ordering temperature, and can have the wrong sign where couplings compete.", "A coupling's neighbours are the number of such pairs that an atom of its first site has, on average.", "With the same couplings, quantum spins S would have mean-field and Curie–Weiss temperatures (S + 1)/S times as large as these classical ones.", "For Cr, Mn, Fe and Ni, r²SCAN's couplings are about 1.2 to 2.2 times too strong (judging by Alaei et al., arXiv:2504.15764). Classical spins order too low, which partly hides that in the temperature.", "The remaining notes are on the crystal's structure and ground state.", "Without a U, the gap in r²SCAN+rVV10 of a compound with moments on an open d shell can be several times too narrow.", "r²SCAN+rVV10 can choose the wrong magnetic order, or give one to a crystal that really has none."], "caution": "Some of these results are doubtful; see the notes after them.", "values": {"neel_temperature_K": null, "mean_field_temperature_K": null, "curie_weiss_temperature_K": -19, "model_keeps_the_order": true, "magnon_bandwidth_meV": null, "mean_spins_with_what_they_induce_μB": {"Mn": 5.0}, "chief_couplings": [{"pair": "Mn–Mn", "distance_Å": 4.03, "neighbours": 1, "spins": "opposed", "J_meV": -4.69}, {"pair": "Mn–Mn", "distance_Å": 8.44, "neighbours": 1, "spins": "opposed", "J_meV": -0.18}]}, "structure": {"cell": {"a": 9.111, "b": 8.532, "c": 21.492, "beta": 110.01}, "sites": [["K", "2e", 0, 0.0914, 0.25], ["K", "2e", 0, 0.6207, 0.25], ["K", "4g", 0.2689, 0.3826, 0.985], ["K", "4g", 0.2954, 0.396, 0.1639], ["K", "4g", 0.4727, 0.1143, 0.8664], ["Mn", "4g", 0.1265, 0.1296, 0.4582], ["As", "4g", 0.1187, 0.1641, 0.6145], ["As", "4g", 0.3261, 0.3114, 0.3757], ["S", "4g", 0.0808, 0.3504, 0.3672], ["S", "4g", 0.1001, 0.3384, 0.5387], ["S", "4g", 0.1121, 0.1106, 0.882], ["S", "4g", 0.1786, 0.0503, 0.0709], ["S", "4g", 0.2805, 0.2342, 0.7082], ["S", "4g", 0.3512, 0.1965, 0.2912], ["S", "4g", 0.4104, 0.1588, 0.4626], ["S", "4g", 0.4534, 0.4723, 0.8924]], "relaxed_in": "r²SCAN+rVV10", "starting_structure": "a measured one from the Crystallography Open Database"}, "ground_state": {"method": "r²SCAN+rVV10", "program": "dft", "energy_above_hull_meV_per_atom": 13, "magnetic_order": "antiferromagnetic"}, "notes_on_the_results": {"notes": ["They are fitted to E = −Σ J e·e over pairs of unit vectors, so a positive J favours parallel spins. There are 4 couplings, out to 8.4 Å, which take in those of longer bonds. Of the couplings, 2 are too small to tell from none, and taken as none. The fit misses the energies by 0.09 meV per spin, where those energies span 5.0 meV per spin. So large a misfit could hide weak couplings that matter, so the results are rough.", "All of one atom's couplings add up to: Mn +4.86 meV. In such a sum each counts as positive where it favours this order. In the model, parallel spins lie 4.9 meV per spin above this order, with the structure held.", "In the model this order is stable against every small turn, so no spiral, canting or other order lies lower.", "In a classical Monte Carlo (UppASD) it is disordered even at a twenty-fifth of the 19 K of mean field, so no ordering temperature or magnons are given. Its couplings of over a twentieth of the strongest join the spins only into small groups."]}, "run_times": {"this_property": ["r²SCAN+rVV10 single point, 11 runs (spin-polarised): from 28 s to 93 s (both of those: 120 atoms, 4 k-points) on 16 vCPUs, summing to 11 min.", "UppASD, classical Heisenberg Monte Carlo temperature scan with the model's ground state and spin waves (8 spins and 8 couplings per cell, supercells of some thousands of spins): 6 s on 16 vCPUs (Intel Xeon).", "Together these used 2.9 vCPU-hours."]}}